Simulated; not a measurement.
{"step": "SiCH3* → CH3* + Si*", "face": "C54-TiSi₂(131)", "about": "Part of a network of reactions for the thermal atomic layer deposition of TiSi2 on itself. The slab was cut from the crystal at rev-vdW-DF2's lattice (a = 4.805, b = 8.267, c = 8.541 Å), and is 7.5 Å thick, with its lowest 50% of atoms held and Si and Ti outermost. In rev-vdW-DF2 its surface energy is 10% above that of the lowest face that was tried, (111), at chemical potentials midway between those of the film's equilibria with its two neighbouring solids. In rev-vdW-DF2's tests of this slab with Cl, CO and an adatom, a finer k-mesh than the energies' moved an energy of adsorption by up to 0.01 eV (0.8%), a wider cell (where the site was the same) by 0.008 eV (0.5%), and more held layers by 0.01 eV (0.7%), where the percentages are of those energies' mean size. By rev-vdW-DF2's static energies this ending would take up more Si even at the film's Si-poor limit, so a lone fragment here binds to a face that would probably be partly covered. The film is taken to be this form of the crystal, though it may grow in another, or be amorphous.", "method": "Plane-wave PAW DFT in our DFT code. rev-vdW-DF2 made the structures and vibrations, from starts that learned potentials proposed, and r²SCAN+rVV10, optB88-vdW and RPBE are single points on those structures. optB88-vdW is close kin to rev-vdW-DF2, so their agreement shows little, and RPBE has no dispersion, so it binds large fragments too weakly. A star marks what is adsorbed. Each fragment is alone in its cell on a clean face, where a film that grows is crowded and rough. Energies are electronic, with no zero-point energy unless they say so. The slab is Ti24Si48, with its lowest 36 atoms held, in a cell of 1.11 nm² by 25 Å, with a dipole correction. Its k-mesh is 2×2 shifted for structures and 3×3 shifted for energies, which are extrapolated from a Gaussian smearing of 0.2 eV. Each energy had a search for lower electronic states. rev-vdW-DF2's also tested for a magnet, and the other methods have spin only where it found one. Wavenumbers are with the slab held still, so by the reduced mass the stretch of a bond to one of its atoms is too low, by up to about half where that atom is much the lighter. Reactants and products are each at their lowest found, and apart, from runs that aren't among those timed here. Atoms count as bonded within 1.22 times the sum of their covalent radii plus 0.1 Å, and hollows of different stacking aren't told apart.", "search": "The learned potential PET-MAD began 18 scans and 40 guesses with the bonds half made, and refined the lowest, which it also tried at 24 other places. Another learned potential climbed from 32 copies of the lowest tops. DFT tried 4 of the lowest paths, and a lower one may exist. Moves between sites and conformers are taken to be faster than the step. One calculator jumped between all these structures, which is the likely cause of any warning on its trajectory's energy.", "known_errors": ["Against 15 barriers of small molecules on Ru, Rh, Ir and NiAl, derived from measurements (three are those of functionals that match molecular beams, one of them RPBE), the mean absolute error was 0.41 eV (46% of the mean size) in rev-vdW-DF2, 0.50 (55%) in r²SCAN+rVV10, 0.35 (39%) in optB88-vdW and 0.16 (18%) in RPBE. On average rev-vdW-DF2 put the 7 from the gas 0.56 eV (77%) too low, the 5 splittings on the surface 0.29 eV (31%) too low and the 3 recombinations 0.28 eV (22%) too high. In rev-vdW-DF2, 29 differences between them of over 0.2 eV (0.87 on average) were 58% off, and 86% had the right sign. So rev-vdW-DF2 missed our pass mark (0.2 eV and 25%, with differences under 50% off and 85% right in sign). RPBE met it. Trends between faces are barely tested. No measured case had a halogen, a precursor or a large ligand, or was on Mo or a silicide.", "A random 162 steps were searched again on PET-MAD alone, about three times as hard and from another seed. In rev-vdW-DF2 its top was over 0.1 eV lower (about 14% of a typical barrier) in 24, and that much higher in 11. Only 10 of the lower ones were converged saddles that lead to the products, and those were at most 0.5 eV lower.", "As a test of the program alone, VASP made r²SCAN+rVV10 single points on the same structures for 1099 steps of smaller fragments without spin. Its barriers differed from our DFT code's by a mean 0.004 eV (0.6% of their mean size), and by at most 0.03."], "outcome": "The top is a saddle that was converged on DFT's forces, with a negative curvature along its mode. DFT relaxations from its two sides gave the structures before and after it. Those could stop at 0.05 eV/Å, so either may be a shelf and no true minimum.", "top_above_the_reactants_eV": {"rev-vdW-DF2": 0.59, "r²SCAN+rVV10": 0.7, "optB88-vdW": 0.54, "RPBE": 0.71, "range": "0.17 eV, 27% of their mean size (0.16 eV without RPBE)"}, "reaction_energy_eV": {"rev-vdW-DF2": 0.09, "r²SCAN+rVV10": 0.14, "optB88-vdW": 0.08, "RPBE": 0.26, "range": "0.18 eV, 126% of their mean size (0.06 eV without RPBE)", "signs": "agree"}, "rates": {"about": "By transition-state theory, at kT/h over the highest in free energy of the top and the two sides, with no tunnelling, diffusion or count of equivalent paths. Where two fragments meet, a constant is per site, and is to be multiplied by both coverages. The adsorbate's atoms vibrate harmonically on a rigid slab, with imaginary modes and those under 50 cm⁻¹ raised to that, which understates the entropy of what is loosely bound.", "°C": [200, 300, 400], "forward": {"rev-vdW-DF2_zero_point_change_to_the_top_eV": -0.09, "rev-vdW-DF2_prefactor_over_the_top_at_300_°C_per_s": "3.3e+12", "log10_rate_constant_per_s": {"rev-vdW-DF2": [7.2, 8.1, 8.9], "r²SCAN+rVV10": [5.9, 7.1, 8.0], "optB88-vdW": [7.6, 8.5, 9.2], "RPBE": [5.8, 7.1, 7.9], "range": [1.8, 1.4, 1.3], "range_without_RPBE": [1.7, 1.4, 1.2]}}, "backward": {"rev-vdW-DF2_zero_point_change_to_the_top_eV": -0.07, "rev-vdW-DF2_prefactor_over_the_top_at_300_°C_per_s": "1.8e+13", "log10_rate_constant_per_s": {"rev-vdW-DF2": [8.6, 9.5, 10.1], "r²SCAN+rVV10": [7.9, 8.9, 9.6], "optB88-vdW": [9.0, 9.8, 10.4], "RPBE": [9.1, 9.9, 10.5], "range": [1.2, 1.0, 0.9], "range_without_RPBE": [1.1, 0.9, 0.8]}}}, "in_rev-vdW-DF2": {"apart": {"SiCH3*": "Si to 3 Si and 2 Ti", "CH3*": "C to 1 Si", "Si*": "Si to 3 Si and 2 Ti"}, "along_the_path": {"before": {"eV_against_the_top_on_the_structures_mesh": -0.53, "parting_C1–Si5_Å": 1.95, "bonded": "C to 1 Ti; H to 1 Ti; Si to 3 Si and 2 Ti"}, "top": {"eV_against_the_top_on_the_structures_mesh": 0.0, "parting_C1–Si5_Å": 3.08, "bonded": "C to 1 Ti; Si to 3 Si and 2 Ti"}, "after": {"eV_against_the_top_on_the_structures_mesh": -0.01, "parting_C1–Si5_Å": 3.38, "bonded": "C to 1 Ti; Si to 3 Si and 2 Ti"}}, "at_the_top": {"bonds_to_the_slab_Å": {"C1–Ti(s)": [2.12], "Si5–Si(s)": [2.42, 2.44, 2.53], "Si5–Ti(s)": [2.74, 2.97]}, "own_bonds_Å": {"C1–H2": 1.1, "C1–H3": 1.11, "C1–H4": 1.1}, "bader_charge_e": -0.54, "bader_charges_e": {"C1": -0.47, "H2": 0.01, "H3": -0.02, "H4": 0.01, "Si5": -0.07}, "work_function_eV": {"clean": 4.38, "with_it": 4.75}, "d_band_centre_of_the_bonded_atoms_when_clean_eV": 0.95, "largest_move_of_a_slab_atom_Å": 0.25, "wavenumbers_cm-1": "80i 99 155 178 226 265 289 413 471 1076 1332 1361 2827 2977 3026", "structure_Å": "C1 0.00 0.00 2.28; H2 0.08 -0.95 2.83; H3 1.01 0.47 2.26; H4 -0.68 0.68 2.82; Si5 -2.71 -1.08 1.26; Ti(s) -0.11 -0.14 0.17; Si(s) -1.58 -2.11 -0.63; Si(s) -4.41 -0.89 -0.59; Si(s) -2.77 0.99 -0.01; Ti(s) -3.75 -3.27 -0.02"}}, "run_times": ["a search for a fragment's poses with the learned potential PET-MAD (77 atoms): 141 s on 16 vCPUs (Intel Xeon).", "a search for a step's saddles with the learned potential PET-MAD (77 atoms): 740 s on 16 vCPUs (Intel Xeon).", "rev-vdW-DF2 search for a saddle and its ends in our DFT code, with the learned potential PET-MAD choosing the steps, 2 runs (77 atoms): 360 to 528 s each on 16 vCPUs (AMD EPYC, Intel Xeon).", "rev-vdW-DF2 relaxation of a slab in our DFT code (72 atoms): 31 s on 16 vCPUs (AMD EPYC).", "rev-vdW-DF2 single point on a slab in our DFT code, with a search for lower electronic states, 3 runs (72 to 77 atoms): 14 to 394 s each on 16 vCPUs (AMD EPYC, Intel Xeon).", "r²SCAN+rVV10 single point on a slab in our DFT code, with a search for lower electronic states, 2 runs (72 to 77 atoms): 104 to 136 s each on 16 vCPUs (AMD EPYC).", "optB88-vdW single point on a slab in our DFT code, with a search for lower electronic states, 2 runs (72 to 77 atoms): 31 to 93 s each on 16 vCPUs (AMD EPYC, Intel Xeon).", "RPBE single point on a slab in our DFT code, with a search for lower electronic states, 2 runs (72 to 77 atoms): 25 to 40 s each on 16 vCPUs (AMD EPYC, Intel Xeon).", "searches for saddles and their ends with a learned potential, and not DFT (77 atoms): 17 s on one shared H100.", "rev-vdW-DF2 force constants of an adsorbate by finite differences in our DFT code (77 atoms): 424 s on 16 vCPUs (Intel Xeon)."]}